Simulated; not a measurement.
{"step": "CH3C(O)CHC(O)O* → CH3C(CH)O* + CO2*", "face": "Cu(111)", "about": "Part of a network of reactions for the thermal atomic layer deposition of Cu on itself. The slab was cut from the crystal at rev-vdW-DF2's lattice (a = 3.608 Å), and is 6.2 Å thick, with its lowest 50% of atoms held. In rev-vdW-DF2's tests of this slab with Cl, CO and an adatom, a finer k-mesh than the energies' moved an energy of adsorption by up to 0.02 eV (1.4%), a wider cell (where the site was the same) by 0.03 eV (2.2%), and more held layers by 0.04 eV (3.0%), where the percentages are of those energies' mean size.", "method": "Plane-wave PAW DFT in our DFT code. rev-vdW-DF2 made the structures and vibrations, from starts that learned potentials proposed, and r²SCAN+rVV10, optB88-vdW and RPBE are single points on those structures. optB88-vdW is close kin to rev-vdW-DF2, so their agreement shows little, and RPBE has no dispersion, so it binds large fragments too weakly. A star marks what is adsorbed. Each fragment is alone in its cell on a clean face, where a film that grows is crowded and rough. Energies are electronic, with no zero-point energy unless they say so. The slab is Cu64, with its lowest 32 atoms held, in a cell of 0.90 nm² by 25 Å, with a dipole correction. Its k-mesh is 2×2 shifted for structures and 4×4 shifted for energies, which are extrapolated from a Gaussian smearing of 0.2 eV. Each energy had a search for lower electronic states. rev-vdW-DF2's also tested for a magnet, and the other methods have spin only where it found one. Wavenumbers are with the slab held still, so by the reduced mass the stretch of a bond to one of its atoms is too low, by up to about half where that atom is much the lighter. Reactants and products are each at their lowest found, and apart, from runs that aren't among those timed here. Atoms count as bonded within 1.22 times the sum of their covalent radii plus 0.1 Å, and hollows of different stacking aren't told apart.", "search": "The learned potential PET-MAD began 18 scans and 40 guesses with the bonds half made, and refined the lowest, which it also tried at 24 other places. Another learned potential climbed from 32 copies of the lowest tops. DFT tried 3 of the lowest paths, and a lower one may exist. Moves between sites and conformers are taken to be faster than the step. One calculator jumped between all these structures, which is the likely cause of any warning on its trajectory's energy.", "known_errors": ["Against 15 barriers of small molecules on Ru, Rh, Ir and NiAl, derived from measurements (three are those of functionals that match molecular beams, one of them RPBE), the mean absolute error was 0.41 eV (46% of the mean size) in rev-vdW-DF2, 0.50 (55%) in r²SCAN+rVV10, 0.35 (39%) in optB88-vdW and 0.16 (18%) in RPBE. On average rev-vdW-DF2 put the 7 from the gas 0.56 eV (77%) too low, the 5 splittings on the surface 0.29 eV (31%) too low and the 3 recombinations 0.28 eV (22%) too high. In rev-vdW-DF2, 29 differences between them of over 0.2 eV (0.87 on average) were 58% off, and 86% had the right sign. So rev-vdW-DF2 missed our pass mark (0.2 eV and 25%, with differences under 50% off and 85% right in sign). RPBE met it. Trends between faces are barely tested. No measured case had a halogen, a precursor or a large ligand, or was on Mo or a silicide.", "A random 162 steps were searched again on PET-MAD alone, about three times as hard and from another seed. In rev-vdW-DF2 its top was over 0.1 eV lower (about 14% of a typical barrier) in 24, and that much higher in 11. Only 10 of the lower ones were converged saddles that lead to the products, and those were at most 0.5 eV lower.", "As a test of the program alone, VASP made r²SCAN+rVV10 single points on the same structures for 1099 steps of smaller fragments without spin. Its barriers differed from our DFT code's by a mean 0.004 eV (0.6% of their mean size), and by at most 0.03."], "outcome": "The top is a saddle that was converged on DFT's forces, with a negative curvature along its mode. DFT relaxations from its two sides gave the structures before and after it. Those could stop at 0.05 eV/Å, so either may be a shelf and no true minimum.", "top_above_the_reactants_eV": {"rev-vdW-DF2": 0.76, "r²SCAN+rVV10": 0.86, "optB88-vdW": 0.77, "RPBE": 0.63, "range": "0.23 eV, 30% of their mean size (0.10 eV without RPBE)"}, "reaction_energy_eV": {"rev-vdW-DF2": 0.18, "r²SCAN+rVV10": 0.41, "optB88-vdW": 0.2, "RPBE": -0.5, "range": "0.91 eV, 282% of their mean size (0.23 eV without RPBE)", "signs": "differ, but only by RPBE's"}, "rates": {"about": "By transition-state theory, at kT/h over the highest in free energy of the top and the two sides, with no tunnelling, diffusion or count of equivalent paths. Where two fragments meet, a constant is per site, and is to be multiplied by both coverages. The adsorbate's atoms vibrate harmonically on a rigid slab, with imaginary modes and those under 50 cm⁻¹ raised to that, which understates the entropy of what is loosely bound.", "°C": [200, 300, 400], "forward": {"rev-vdW-DF2_zero_point_change_to_the_top_eV": -0.07, "rev-vdW-DF2_prefactor_over_the_top_at_300_°C_per_s": "2.7e+13", "log10_rate_constant_per_s": {"rev-vdW-DF2": [6.0, 7.4, 8.4], "r²SCAN+rVV10": [4.9, 6.5, 7.6], "optB88-vdW": [5.8, 7.2, 8.2], "RPBE": [7.3, 8.5, 9.3], "range": [2.4, 2.0, 1.7], "range_without_RPBE": [1.1, 0.9, 0.8]}}, "backward": {"rev-vdW-DF2_zero_point_change_to_the_top_eV": -0.01, "rev-vdW-DF2_prefactor_over_the_top_at_300_°C_per_s": "4.6e+10", "log10_rate_constant_per_s": {"rev-vdW-DF2": [4.7, 5.7, 6.4], "r²SCAN+rVV10": [6.0, 6.8, 7.3], "optB88-vdW": [4.7, 5.7, 6.4], "RPBE": [-1.3, 0.8, 2.2], "range": [7.3, 6.0, 5.1], "range_without_RPBE": [1.3, 1.1, 0.9]}}}, "in_rev-vdW-DF2": {"apart": {"CH3C(O)CHC(O)O*": "O to 1 Cu (×3); C to 1 Cu", "CH3C(CH)O*": "C to 3 Cu; O to 1 Cu", "CO2*": "no bond to the slab"}, "along_the_path": {"before": {"eV_against_the_top_on_the_structures_mesh": -0.65, "parting_C7–C9_Å": 1.48, "bonded": "O to 1 Cu (×3); C to 1 Cu (×2)"}, "top": {"eV_against_the_top_on_the_structures_mesh": 0.0, "parting_C7–C9_Å": 2.09, "bonded": "C to 1 Cu; O to 2 Cu; C to 2 Cu; O to 1 Cu"}, "after": {"eV_against_the_top_on_the_structures_mesh": -0.52, "parting_C7–C9_Å": 3.32, "bonded": "O to 1 Cu; C to 2 Cu"}}, "at_the_top": {"bonds_to_the_slab_Å": {"C5–Cu(s)": [2.35], "O6–Cu(s)": [2.02, 2.2], "C7–Cu(s)": [2.03, 2.2], "O11–Cu(s)": [2.13]}, "own_bonds_Å": {"C1–C5": 1.5, "C5–O6": 1.32, "C5–C7": 1.42, "C9–O10": 1.19, "C9–O11": 1.23}, "bader_charge_e": -1.05, "bader_charges_e": {"C1": 0.02, "C5": 0.61, "O6": -1.11, "C7": -0.35, "C9": 1.89, "O10": -1.1, "O11": -1.14}, "work_function_eV": {"clean": 5.02, "with_it": 5.0}, "d_band_centre_of_the_bonded_atoms_when_clean_eV": -2.44, "largest_move_of_a_slab_atom_Å": 0.11, "wavenumbers_cm-1": "275i 45 60 74 96 114 125 178 204 210 245 317 499 510 564 590 626 872 947 981 993 1096 1167 1291 1314 1346 1416 1427 1937 2941 3001 3013 3048", "structure_Å": "C1 0.00 0.00 3.32; H2 1.02 0.34 3.10; H3 0.00 -1.07 3.56; H4 -0.34 0.56 4.21; C5 -0.92 0.32 2.17; O6 -0.77 1.53 1.66; C7 -1.95 -0.56 1.76; H8 -1.97 -1.49 2.33; C9 -3.70 0.28 2.53; O10 -4.09 -0.55 3.28; O11 -3.88 1.43 2.12; Cu(s) -0.57 -0.59 0.03; Cu(s) 0.72 1.75 0.06; Cu(s) -1.86 1.82 -0.03; Cu(s) -3.09 -0.52 0.08; Cu(s) -4.41 1.74 0.08"}}, "run_times": ["a search for a fragment's poses with the learned potential PET-MAD (75 atoms): 520 s on 16 vCPUs (Intel Xeon).", "a search for a step's saddles with the learned potential PET-MAD (75 atoms): 1,817 s on 16 vCPUs (AMD EPYC).", "rev-vdW-DF2 search for a saddle and its ends in our DFT code, with the learned potential PET-MAD choosing the steps (75 atoms): 860 s on 16 vCPUs (AMD EPYC).", "rev-vdW-DF2 relaxation of a slab in our DFT code (64 atoms): 33 s on 16 vCPUs (AMD EPYC).", "rev-vdW-DF2 single point on a slab in our DFT code, with a search for lower electronic states, 3 runs (64 to 75 atoms): 22 to 391 s each on 16 vCPUs (AMD EPYC).", "r²SCAN+rVV10 single point on a slab in our DFT code, with a search for lower electronic states, 2 runs (64 to 75 atoms): 210 to 480 s each on 16 vCPUs (AMD EPYC, Intel Xeon).", "optB88-vdW single point on a slab in our DFT code, with a search for lower electronic states, 2 runs (64 to 75 atoms): 73 to 117 s each on 16 vCPUs (AMD EPYC, Intel Xeon).", "RPBE single point on a slab in our DFT code, with a search for lower electronic states, 2 runs (64 to 75 atoms): 50 to 203 s each on 16 vCPUs (AMD EPYC, Intel Xeon).", "searches for saddles and their ends with a learned potential, and not DFT (75 atoms): 25 s on one shared H100.", "rev-vdW-DF2 force constants of an adsorbate by finite differences in our DFT code, 2 runs (75 atoms): 566 to 687 s each on 16 vCPUs (AMD EPYC, Intel Xeon)."]}